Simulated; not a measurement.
{"formula": "Tl(HF)2(AsF6)F2", "space_group": "P2_1/c", "property": "relaxed structure and formation energy", "method": {"name": "r²SCAN+rVV10", "program": "our DFT code", "known_error": "On layered crystals in our tests, it missed measured formation enthalpies by 0.08 eV per atom and volumes by 1.9% on average; but in 131 F-rich crystals, r²SCAN+rVV10, mostly without a U, made every volume smaller than the measured one, by 6% on average. Its competing phases and elements may have used any of our builds. Put on one zero, their energies agreed within 0.13 meV per atom in nine of ten, but about one magnetic run in fifty ended in another state."}, "notes": ["The values with spin–orbit coupling rest on a further run, with no atom moved. All the others leave it out. In our tests on six compounds, our DFT code and VASP differed by 0.01 eV per atom on average in the coupling's effect on the formation energy.", "The hull is built from a list of measured and predicted phases of these elements, in the same method. Most of those were relaxed by a learned potential and then loosely by DFT, which in a few left the potential's cell as it was.", "Without spin–orbit coupling, which lowers free atoms of Tl, Pb, Bi and Po, the cohesive energy is too high.", "A label such as H1 counts that element's sites, in the structure's order.", "Our list of phases has no other structure of this formula, so none was compared.", "The gap of a halide in r²SCAN+rVV10 is typically 25 to 35% too narrow, by our tests."], "structure": {"cell": {"a": 5.613, "b": 5.45, "c": 21.682, "beta": 94.58}, "sites": [["Tl", "4e", 0.2429, 0.1313, 0.224], ["As", "4e", 0.4949, 0.7207, 0.1], ["H", "4e", -0.0071, 0.2207, 0.1012], ["H", "4e", 0.0945, 0.7822, 0.4891], ["F", "4e", 0.0342, 0.6569, 0.3573], ["F", "4e", 0.0298, 0.1853, 0.5427], ["F", "4e", 0.0695, 0.036, 0.7463], ["F", "4e", 0.2581, 0.699, 0.5463], ["F", "4e", 0.2906, 0.5817, 0.1449], ["F", "4e", 0.2775, 0.1661, 0.3413], ["F", "4e", 0.3098, 0.1231, 0.9419], ["F", "4e", 0.4358, 0.4948, 0.6389], ["F", "4e", 0.4231, 0.6908, 0.7615], ["F", "4e", 0.4521, 0.5511, 0.9355]], "relaxed_in": "r²SCAN+rVV10", "before_relaxation": {"source": "a measured one from the Crystallography Open Database", "space_group": "P2_1/c", "cell": {"a": 5.553, "b": 5.765, "c": 21.929, "beta": 93.28}, "sites": [["Tl", "4e", 0.2468, 0.1095, 0.2289], ["As", "4e", 0.4892, 0.7252, 0.1029], ["H", "4e", 0.0661, 0.1955, 0.1089], ["H", "4e", 0.0697, 0.6983, 0.4852], ["F", "4e", 0.0124, 0.6788, 0.3537], ["F", "4e", 0.0252, 0.2023, 0.5418], ["F", "4e", 0.0569, 0.081, 0.7519], ["F", "4e", 0.2671, 0.6881, 0.5507], ["F", "4e", 0.2764, 0.6018, 0.1459], ["F", "4e", 0.2879, 0.1542, 0.3386], ["F", "4e", 0.3005, 0.1332, 0.935], ["F", "4e", 0.4377, 0.5132, 0.644], ["F", "4e", 0.4445, 0.6886, 0.7651], ["F", "4e", 0.4583, 0.5261, 0.9327]]}}, "values": {"formation_energy_eV_per_atom": -2.05, "energy_above_hull_meV_per_atom": 0, "cohesive_energy_eV_per_atom": 3.4, "band_gap_eV": 2.8, "gap_is_direct": true, "least_direct_gap_eV": 2.8, "density_g_per_cm3": 4.74, "volume_Å3_per_atom": 11.81, "magnetic_order": "none", "formation_energy_with_spin_orbit_eV_per_atom": -2.039, "band_gap_with_spin_orbit_eV": 2.76, "least_direct_gap_with_spin_orbit_eV": 2.76, "dimensions_of_bonding": 2, "is_polar": false, "nearest_neighbours_Å": {"H–F": 0.96, "As–F": 1.71, "Tl–F": 2.11}, "neighbours": {"Tl": "7 F at 2.11 to 2.54 Å [1 more F at 3.02 Å]", "As": "6 F at 1.71 to 1.81 Å [AsF₆ octahedron, angles 86 to 94°]", "H1": "1 F at 0.99 Å, facing 1 F at 1.40 Å (F–H···F 179°)", "H2": "1 F at 0.96 Å, facing 1 F at 1.55 Å (F–H···F 169°)", "F1": "1 H at 0.99 Å and 1 Tl at 2.26 Å", "F2": "1 H at 0.96 Å", "F3 and F9": "2 Tl at 2.11 to 2.15 Å (145 to 147° apart)", "F4": "1 H at 1.55 Å (bonded to another atom) and 1 As at 1.75 Å", "F5, F7 and F10": "1 As at 1.71 to 1.74 Å", "F6 and F8": "1 As at 1.76 to 1.81 Å and 1 Tl at 2.32 to 2.54 Å (As–F–Tl 137 to 138°)"}, "lowest_mixture_of_other_formulas": [{"formula": "AsHF6", "space_group": "P-1", "share_of_atoms": 0.476, "formation_energy_eV_per_atom": -2.113, "structure_is_from": "Alexandria"}, {"formula": "TlF3", "space_group": "Pnma", "share_of_atoms": 0.286, "formation_energy_eV_per_atom": -2.064, "structure_is_from": "the Materials Project"}, {"formula": "AsH7F12", "space_group": "C2", "share_of_atoms": 0.238, "formation_energy_eV_per_atom": -1.86, "structure_is_by_analogy": true}], "energy_above_that_mixture_meV_per_atom": -11}, "measured": ["Measured at 200 K: a = 5.553 Å, b = 5.765 Å, c = 21.929 Å and β = 93.28° (Mazej and Goreshnik, New Journal of Chemistry, 2010; COD 7053683). The relaxed volume is 5.7% smaller. In the measured cell, the relaxed fractional coordinates put every atom but H within 0.30 Å of its measured place, and every H within 0.51 Å. A measured place of H is often rough, above all where it was found with X-rays, which hardly see H and put it too near the atom that it is bonded to.", "Measured: volume 12.52 Å³/atom (200 K, diffraction)."], "notes_on_the_results": {"notes": ["DFT reaches this structure both by itself and after a learned potential has taken the relaxation's first steps. No distortion of lower symmetry was looked for, except any that an order of spins or orbitals brings, so the crystal may be unstable against one.", "Its volume ends 6% smaller than in the measured structure from which it began. The calculation leaves out thermal and zero-point expansion.", "Through its 7 F, Tl shares corners with 4 Tl and 2 As. Through its 6 F, As shares corners with 2 Tl.", "The strongest bonds, judged by their lengths, form layers and separate HF groups, and the shortest contact between those is H–F at 1.40 Å. Between atoms other than H it is F–F at 2.39 Å.", "The formation energy is relative to hcp Tl, grey As, H₂ molecules and F₂ molecules.", "The relaxed crystal is itself among the listed phases, one from OQMD.", "No moments survive from a start with parallel spins.", "The band gap is direct, at Γ."]}, "run_times": {"relaxation_and_ground_state": ["The learned potential PET-MAD, first guess at the structure, which DFT may not use (56 atoms): 23 s on 4 vCPUs (Intel Xeon).", "Our DFT code, r²SCAN+rVV10 single point, 3 runs (56 atoms): from 10 s (12 k-points) to 21 s (18 k-points, spin-polarised) on 16 vCPUs (AMD EPYC), summing to 50 s.", "Our DFT code, r²SCAN+rVV10 relaxation, 4 runs (56 atoms): from 15 s (18 k-points, 2 steps) to 40 s (18 k-points, 12 steps) on 16 vCPUs (AMD EPYC), summing to 2.0 min.", "Our DFT code, r²SCAN+rVV10 single point with band energies, 2 runs (56 atoms, 18 k-points): 17 s (bands at 12 k-points) and 26 s (bands at 50 k-points) on 16 vCPUs (AMD EPYC).", "Our DFT code, r²SCAN+rVV10+SOC single point with band energies (56 atoms, 12 k-points, bands at 11 k-points): 32 s on 16 vCPUs (AMD EPYC).", "Together these used 67 vCPU-minutes."]}}